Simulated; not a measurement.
{"formula": "Cs3InI4", "space_group": "Cmmm", "property": "spin–orbit splittings at the band edges", "method": {"name": "r²SCAN with spin–orbit coupling", "program": "dft", "known_error": "In our tests on 11 semiconductors with no atom heavier than tellurium, r²SCAN's split-off energies were typically 5% under the measured ones (in Carrier and Wei, arXiv:cond-mat/0403409), while its gaps are usually too narrow, and its spin splittings have had only one test against measurement (Sakano et al., arXiv:1205.3005)."}, "notes": ["The bands, and so the gap, were made self-consistent with spin–orbit coupling, with no atom moved.", "The crystal has an inversion, which with time reversal keeps every level twofold, so no band's spins are split.", "Coordinates of k are in the reciprocal axes of the conventional cell.", "The remaining notes are on the crystal's structure and ground state.", "The gap of a halide in r²SCAN+rVV10 is typically 25 to 35% too narrow, by our tests."], "structure": {"cell": {"a": 10.584, "b": 14.964, "c": 5.3}, "sites": [["Cs", "2a", 0, 0, 0], ["Cs", "4f", 0.25, 0.25, 0.5], ["In", "2b", 0.5, 0, 0], ["I", "4h", 0.2697, 0, 0.5], ["I", "4i", 0, 0.2615, 0]], "relaxed_in": "r²SCAN+rVV10", "starting_structure": "a calculated one from the Alexandria database"}, "values": {"r²SCAN_gap_without_the_coupling_eV": 3.28, "r²SCAN_gap_with_the_coupling_eV": 3.19, "valence_top_at": "zone-boundary point k = (0.5, 0.5, 0.5)", "conduction_bottom_at": "zone-boundary point k = (0.5, 0.5, 0)", "valence_spin_splitting_meV": 0, "valence_spin_splitting_coefficient_α_eV_Å": 0, "conduction_spin_splitting_meV": 0, "conduction_spin_splitting_coefficient_α_eV_Å": 0}, "ground_state": {"method": "r²SCAN+rVV10", "program": "dft", "energy_above_hull_meV_per_atom": 66, "magnetic_order": "none"}, "notes_on_the_results": {"notes": ["Without the coupling, neither edge is a threefold level that lies clear of the other bands, so no split-off energy is given."]}, "run_times": {"this_property": ["r²SCAN single point, 2 runs (8 atoms): 14 s (32 k-points) and 23 s (96 k-points) on 4 vCPUs (Intel Xeon).", "r²SCAN single point with band energies, 3 runs (8 atoms, 32 k-points): from 15 s (bands at 15 k-points) to 36 s (bands at 54 k-points) on 4 vCPUs (Intel Xeon), summing to 82 s.", "r²SCAN+SOC single point with band energies (8 atoms, 32 k-points, with a search for the band edges over many further k-points): 20 s on 16 vCPUs (Intel Xeon).", "Together these used 13 vCPU-minutes."]}}